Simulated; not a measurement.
{"formula": "Ag12GaAl3", "space_group": "P4/mmm", "property": "orbital make-up of the electronic states", "method": {"name": "r²SCAN, with Löwdin's projections of the states", "program": "our DFT code", "known_error": "In our tests on 61 crystals, our DFT code and VASP agreed within 0.05 eV on a centre and 1 point on a share nine times in ten, but another choice of orbitals often changes a share by 10 to 60% of itself, and typically moves a centre by 0.1 eV, or by 0.3 for an early metal's d and 0.7 for a metal's p."}, "notes": ["Our DFT code projects the states on free atoms' orbitals, made orthogonal by Löwdin's method, and our own script averages over energy, so counts and shares are approximate.", "A shell's centre is the mean energy of the middle 80% of its filled states, over all its element's atoms, and its marks are the means around their 10% and 90% points. Its count includes its share of the bonds, so a formally empty shell has one too.", "Energies are from the Fermi level, and states are counted down to −12 eV, or −17 for Ga 4s, Ga 4p and Al 3p. A shell may have gaps between its marks, so its centre is a mean and needn't be a level. Weight in a distant band can pull a mark far out, and the centre too.", "Densities of states are of both spins, and are converged to about 5%, except beside narrow peaks and in dips. Those at the Fermi level are averaged over about 0.1 eV, so beside a steep edge they take in its tail.", "The rest of the states lies in shells that aren't named, such as most elements' outer s, or in no orbital, as between the atoms. Most metals' empty p shells aren't projected on, so their neighbours' counts and shares take in part of that weight."], "values": {"filled_shells": {"Ag 4d": {"electrons_per_atom": 9.8, "centre_eV": -5.25, "lower_mark_eV": -6.5, "upper_mark_eV": -3.9}, "Ga 4s": {"electrons_per_atom": 1.5, "centre_eV": -6.43, "lower_mark_eV": -8.9, "upper_mark_eV": -1.6}, "Ga 4p": {"electrons_per_atom": 2.6, "centre_eV": -3.35, "lower_mark_eV": -6.6, "upper_mark_eV": -0.4}, "Al 3p": {"electrons_per_atom": 2.6, "centre_eV": -3.51, "lower_mark_eV": -6.8, "upper_mark_eV": -0.4}}, "states_at_the_fermi_level_per_eV_per_atom": 0.28, "mean_states_per_eV_per_atom_in_ranges_from_the_fermi_level": {"−1.5 to 0 eV": 0.31, "−0.3 to 0 eV": 0.29, "0 to 0.3 eV": 0.31, "0 to 1.5 eV": 0.27}, "shares_at_the_fermi_level_percent": {"Al 3p": 35, "Ag 4d": 14, "Ga 4p": 13, "Ga 4s": 2, "the rest": 36}, "states_at_the_fermi_level_per_eV_per_atom_of_its_element": {"Ag 4d": 0.053, "Ga 4s": 0.099, "Ga 4p": 0.58, "Al 3p": 0.54}}, "structure": {"cell": {"a": 4.052, "c": 16.283}, "sites": [["Ag", "1a", 0, 0, 0], ["Ag", "1b", 0, 0, 0.5], ["Ag", "2g", 0, 0, 0.2506], ["Ag", "4i", 0, 0.5, 0.1265], ["Ag", "4i", 0, 0.5, 0.3753], ["Ga", "1c", 0.5, 0.5, 0], ["Al", "1d", 0.5, 0.5, 0.5], ["Al", "2h", 0.5, 0.5, 0.251]], "relaxed_in": "r²SCAN", "starting_structure": "a calculated one from the Alexandria database"}, "ground_state": {"method": "r²SCAN", "program": "our DFT code", "energy_above_hull_meV_per_atom": 49, "magnetic_order": "none"}, "notes_on_the_results": {"notes": ["Within 1.5 eV of the Fermi level the density of states, per eV and atom and averaged over about 0.1 eV, is highest (0.33) at −1.40 eV. Within 1.5 eV of the Fermi level it is lowest (0.22) at +0.60 eV."]}, "run_times": {"this_property": ["Our DFT code, r²SCAN single point with density of states (16 atoms, 243 k-points, 1,024-point k-mesh for the density of states): 19 s on 16 vCPUs (AMD EPYC)."]}}